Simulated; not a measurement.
{"fragment": "Ru(PF3)", "formula": "RuPF3", "face": "RuAl(100)", "about": "Part of a network of reactions for the thermal atomic layer deposition of RuAl on itself. The slab was cut from the crystal at rev-vdW-DF2's lattice (a = 2.993 Å), and is 8.8 Å thick, with its lowest 57% of atoms held and Al outermost. In rev-vdW-DF2 it had the lowest surface energy of 8 endings of 5 low-index faces that aren't polar, each in its smallest cell, at chemical potentials midway between those of the film's equilibria with its two neighbouring solids. In rev-vdW-DF2's tests of this slab with Cl, CO and an adatom, a finer k-mesh than the energies' moved an energy of adsorption by up to 0.02 eV (0.9%), a wider cell (where the site was the same) by 0.02 eV (0.9%), and more held layers by 0.02 eV (1.2%), where the percentages are of those energies' mean size.", "method": "Plane-wave PAW DFT. rev-vdW-DF2 made the structures and vibrations, from starts that learned potentials proposed, and r²SCAN+rVV10, optB88-vdW and RPBE are single points on those structures. optB88-vdW is close kin to rev-vdW-DF2, so their agreement shows little, and RPBE has no dispersion, so it binds large fragments too weakly. A star marks what is adsorbed. Each fragment is alone in its cell on a clean face, where a film that grows is crowded and rough. Energies are electronic, with no zero-point energy unless they say so. The slab is Al48Ru36, with its lowest 48 atoms held, in a cell of 1.07 nm² by 27.5 Å, with a dipole correction. Its k-mesh is 2×2 shifted for structures and 3×3 for energies, which are extrapolated from a Gaussian smearing of 0.2 eV. Each energy had a search for lower electronic states. rev-vdW-DF2's also tested for a magnet, and the other methods have spin only where it found one. Free molecules and solids were relaxed in rev-vdW-DF2 too, in cells and meshes of their own, and each method has one cutoff for them and the slab. Atoms count as bonded within 1.22 times the sum of their covalent radii plus 0.1 Å, and hollows of different stacking aren't told apart. Wavenumbers are with the slab held still, so by the reduced mass the stretch of a bond to one of its atoms is too low, by up to about half where that atom is much the lighter.", "search": "The learned potential PET-MAD relaxed 112 starts, which were made by docking it at random sites. It then tried 96 changes to the lowest. Another learned potential relaxed 144 more starts. DFT relaxed 5 of the proposed structures.", "known_errors": ["Against 9 binding energies of H, O and small molecules on Ru, Rh and Ir, derived from measurements, the mean absolute error was 0.33 eV (29% of the mean size) in rev-vdW-DF2, 0.49 (43%) in r²SCAN+rVV10, 0.33 (29%) in optB88-vdW and 0.29 (25%) in RPBE. In rev-vdW-DF2, all of them were too strong. RPBE's error is mostly that of NH₃ and two alkanes, which it binds too weakly or not at all. In rev-vdW-DF2, 7 differences between them of over 0.2 eV (0.61 on average) were 25% off, and 100% had the right sign. So rev-vdW-DF2 missed our pass mark (0.2 eV and 25%, with differences under 50% off and 85% right in sign). Trends between faces are barely tested. No measured case had a halogen, a precursor or a large ligand, or was on Mo or a compound.", "In all 26 whole reactions that were checked against tabulated enthalpies (of metal halides, carbonyls and RuO₄), all four methods put the way from the gaseous precursor to the film too far uphill, by a mean 1.6 to 1.9 eV a molecule (47% to 57% of the mean size). Their spread doesn't show this error, and how it's shared among the steps is unknown.", "A random 75 early fragments were searched again, about three times as hard and from another seed. In rev-vdW-DF2 that found a state over 0.1 eV lower (3% of a mean formation energy) in 6 of them, by at most 0.8 eV. The larger ones among them had had about 50 to 65 starts on PET-MAD, where later ones have 112."], "first_starts_that_became_something_else_on_PET-MAD": {"Ru(PF2)* + F*": 54, "Ru(PF)* + 2 F*": 13, "RuP* + 3 F*": 11, "RuPF* + 2 F*": 2}, "formation_energy_eV": {"reaction": "Ru(solid) + 3 HF(g) + PH3(g) → Ru(PF3)* + 3 H2(g)", "rev-vdW-DF2": -1.8, "r²SCAN+rVV10": -1.7, "optB88-vdW": -2.08, "RPBE": -1.44, "range": "0.64 eV, 36% of their mean size (0.38 eV without RPBE)", "signs": "agree"}, "in_rev-vdW-DF2": {"bonded": "Ru to 4 Al and 1 Ru", "bonds_to_the_slab_Å": {"Ru1–Al(s)": [2.46, 2.46, 2.47, 2.48], "Ru1–Ru(s)": [2.92]}, "own_bonds_Å": {"Ru1–P3": 2.2, "F2–P3": 1.6, "P3–F4": 1.6, "P3–F5": 1.6}, "bader_charge_e": -1.96, "bader_charges_e": {"Ru1": -1.79, "F2": -0.8, "P3": 2.24, "F4": -0.8, "F5": -0.8}, "work_function_eV": {"clean": 3.36, "with_it": 4.81}, "d_band_centre_of_the_bonded_atoms_when_clean_eV": -1.24, "largest_move_of_a_slab_atom_Å": 0.17, "wavenumbers_cm-1": "14 16 18 111 112 116 198 199 288 337 338 487 775 775 797", "poses_and_their_eV_above_it_on_the_structures_mesh": [["Ru to 4 Al and 1 Ru", 0.0], ["Ru to 4 Al and 1 Ru", 0.02]], "structure_Å": "Ru1 0.00 0.00 1.49; F2 0.60 1.13 4.56; P3 -0.04 -0.05 3.69; F4 0.64 -1.25 4.49; F5 -1.44 -0.10 4.47; Ru(s) -0.01 -0.01 -1.43; Al(s) -0.43 2.00 0.12; Al(s) -2.01 -0.42 0.12; Al(s) 0.37 -2.02 0.12; Al(s) 2.00 0.38 0.12"}, "run_times": ["a search for a fragment's poses with the learned potential PET-MAD (89 atoms): 684 s on 16 vCPUs (Intel Xeon).", "relaxations with a learned potential, and not DFT (89 atoms): 25 s on one shared H100.", "rev-vdW-DF2 relaxation of a slab, 6 runs (84 to 89 atoms): 28 to 644 s each on 16 vCPUs (AMD EPYC, Intel Xeon).", "rev-vdW-DF2 single point on a slab, with a search for lower electronic states, 3 runs (84 to 89 atoms): 16 to 729 s each on 16 vCPUs (AMD EPYC, Intel Xeon).", "r²SCAN+rVV10 single point on a slab, with a search for lower electronic states, 2 runs (84 to 89 atoms): 105 to 120 s each on 16 vCPUs (AMD EPYC).", "optB88-vdW single point on a slab, with a search for lower electronic states, 2 runs (84 to 89 atoms): 30 to 46 s each on 16 vCPUs (AMD EPYC).", "RPBE single point on a slab, with a search for lower electronic states, 2 runs (84 to 89 atoms): 25 to 27 s each on 16 vCPUs (AMD EPYC).", "rev-vdW-DF2 force constants of an adsorbate by finite differences in the DFT code (89 atoms): 479 s on 16 vCPUs (AMD EPYC)."]}